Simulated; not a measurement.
{"series": "A free film of a compound in the phase polar orthorhombic (Pca2₁) with (110) faces, 8 layers of cations thick, at its crystal's own lattice, with 1 × (O replaced by 2 F) on each face of the cell", "what_changes": "the compound", "about": "These values are gathered from the members' own records, and the series may have further members that aren't given here. A pair of members is compared in the methods that have both. The methods disagree on it if two put it in opposite orders, each by more than any stated margin, and it's otherwise too close to tell if one is within that margin. Signs are counted likewise. A percentage is null where the mean size is within the margin. Agreement between methods doesn't show that they're right.", "quantities": [{"quantity": "the mean surface energy of its two faces, against free HF and H2O at 0 K, in J/m²", "methods_and_checks": ["Single points, in VASP unless another code is named, on r²SCAN+rVV10 structures that the learned potential PET-MAD searched, at 0 K with static nuclei. One-shot HSE06 is HSE06's energy and levels on r²SCAN+rVV10's orbitals, without self-consistency. It hasn't been checked against measurements. A search with twice the effort, from another seed, found a lower form, by over 0.02 J/m², in 3 of 34 films with an ending or moved ions that keep their phase. The largest gain was 0.09 J/m², or 8% of their mean surface energy. The records give the forms so found, but a film with no such start may have missed as much."], "members": [{"member": "HfO2", "r²SCAN+rVV10": 0.623, "r²SCAN": 0.387, "PBEsol": 0.383, "LDA": 0.505, "one-shot HSE06": 0.305, "HSE06": 0.301}, {"member": "ZrO2", "r²SCAN+rVV10": 0.512, "r²SCAN": 0.294, "PBEsol": 0.294, "LDA": 0.42, "one-shot HSE06": 0.225}, {"member": "Hf0.5Zr0.5O2", "r²SCAN+rVV10": 0.563, "r²SCAN": 0.336, "PBEsol": 0.335, "LDA": 0.458, "one-shot HSE06": 0.258, "HSE06": 0.254}], "agreement": {"margin": 0.02, "all methods": {"on_each_member's_sign": {"agree": 3, "disagree": 0}, "on_each_pair's_order": {"agree": 3, "disagree": 0}}, "r²SCAN against r²SCAN+rVV10": {"on_each_member's_sign": {"agree": 3, "disagree": 0}, "on_each_pair's_order": {"agree": 3, "disagree": 0}, "mean_difference": -0.227, "mean_absolute_difference_as_percent_of_the_mean_size": 40.1, "mean_absolute_difference_in_changes_between_members_as_percent_of_their_mean_size": 16.2}, "PBEsol against r²SCAN+rVV10": {"on_each_member's_sign": {"agree": 3, "disagree": 0}, "on_each_pair's_order": {"agree": 3, "disagree": 0}, "mean_difference": -0.229, "mean_absolute_difference_as_percent_of_the_mean_size": 40.4, "mean_absolute_difference_in_changes_between_members_as_percent_of_their_mean_size": 19.8}, "LDA against r²SCAN+rVV10": {"on_each_member's_sign": {"agree": 3, "disagree": 0}, "on_each_pair's_order": {"agree": 3, "disagree": 0}, "mean_difference": -0.105, "mean_absolute_difference_as_percent_of_the_mean_size": 18.6, "mean_absolute_difference_in_changes_between_members_as_percent_of_their_mean_size": 23.4}, "one-shot HSE06 against r²SCAN+rVV10": {"on_each_member's_sign": {"agree": 3, "disagree": 0}, "on_each_pair's_order": {"agree": 3, "disagree": 0}, "mean_difference": -0.303, "mean_absolute_difference_as_percent_of_the_mean_size": 53.6, "mean_absolute_difference_in_changes_between_members_as_percent_of_their_mean_size": 27.9}, "HSE06 against r²SCAN+rVV10": {"on_each_member's_sign": {"agree": 2, "disagree": 0}, "on_each_pair's_order": {"agree": 1, "disagree": 0}, "mean_difference": -0.316, "mean_absolute_difference_as_percent_of_the_mean_size": 53.2, "mean_absolute_difference_in_changes_between_members_as_percent_of_their_mean_size": 21.7}}}, {"quantity": "the film's energy over the compound's usual crystal, against free HF and H2O at 0 K, in meV per cation", "methods_and_checks": ["Single points, in VASP unless another code is named, on r²SCAN+rVV10 structures that the learned potential PET-MAD searched, at 0 K with static nuclei. One-shot HSE06 is HSE06's energy and levels on r²SCAN+rVV10's orbitals, without self-consistency. It hasn't been checked against measurements. A search with twice the effort, from another seed, found a lower form, by over 0.02 J/m², in 3 of 34 films with an ending or moved ions that keep their phase. The largest gain was 0.09 J/m², or 8% of their mean surface energy. The records give the forms so found, but a film with no such start may have missed as much."], "members": [{"member": "HfO2", "r²SCAN+rVV10": 222.2, "r²SCAN": 171.8, "PBEsol": 168.9, "LDA": 192.3, "one-shot HSE06": 158.8, "HSE06": 158.0}, {"member": "ZrO2", "r²SCAN+rVV10": 183.1, "r²SCAN": 135.2, "PBEsol": 137.6, "LDA": 161.8, "one-shot HSE06": 127.5}, {"member": "Hf0.5Zr0.5O2", "r²SCAN+rVV10": 201.0, "r²SCAN": 151.8, "PBEsol": 152.0, "LDA": 175.4, "one-shot HSE06": 140.9, "HSE06": 140.1}], "agreement": {"margin": 3.0, "all methods": {"on_each_member's_sign": {"agree": 3, "disagree": 0}, "on_each_pair's_order": {"agree": 3, "disagree": 0}}, "r²SCAN against r²SCAN+rVV10": {"on_each_member's_sign": {"agree": 3, "disagree": 0}, "on_each_pair's_order": {"agree": 3, "disagree": 0}, "mean_difference": -49.2, "mean_absolute_difference_as_percent_of_the_mean_size": 24.3, "mean_absolute_difference_in_changes_between_members_as_percent_of_their_mean_size": 6.4}, "PBEsol against r²SCAN+rVV10": {"on_each_member's_sign": {"agree": 3, "disagree": 0}, "on_each_pair's_order": {"agree": 3, "disagree": 0}, "mean_difference": -49.3, "mean_absolute_difference_as_percent_of_the_mean_size": 24.4, "mean_absolute_difference_in_changes_between_members_as_percent_of_their_mean_size": 19.9}, "LDA against r²SCAN+rVV10": {"on_each_member's_sign": {"agree": 3, "disagree": 0}, "on_each_pair's_order": {"agree": 3, "disagree": 0}, "mean_difference": -25.6, "mean_absolute_difference_as_percent_of_the_mean_size": 12.7, "mean_absolute_difference_in_changes_between_members_as_percent_of_their_mean_size": 22.0}, "one-shot HSE06 against r²SCAN+rVV10": {"on_each_member's_sign": {"agree": 3, "disagree": 0}, "on_each_pair's_order": {"agree": 3, "disagree": 0}, "mean_difference": -59.7, "mean_absolute_difference_as_percent_of_the_mean_size": 29.5, "mean_absolute_difference_in_changes_between_members_as_percent_of_their_mean_size": 19.9}, "HSE06 against r²SCAN+rVV10": {"on_each_member's_sign": {"agree": 2, "disagree": 0}, "on_each_pair's_order": {"agree": 1, "disagree": 0}, "mean_difference": -62.5, "mean_absolute_difference_as_percent_of_the_mean_size": 29.6, "mean_absolute_difference_in_changes_between_members_as_percent_of_their_mean_size": 15.6}}}, {"quantity": "the film's gap, in eV", "methods_and_checks": ["Single points, in VASP unless another code is named, on r²SCAN+rVV10 structures that the learned potential PET-MAD searched, at 0 K with static nuclei. One-shot HSE06 is HSE06's energy and levels on r²SCAN+rVV10's orbitals, without self-consistency. The crystals' ionisation energies in HSE06, one-shot or self-consistent, against 9 from photoemission on oxides and GaN: 7% off on average (our mark is 10%), and 3 are too large in size; the changes between them are 71% off (mark 50%), and 24 of 27 go the right way. This missed our marks. A search with twice the effort, from another seed, found a lower form, by over 0.02 J/m², in 3 of 34 films with an ending or moved ions that keep their phase. The largest gain was 0.09 J/m², or 8% of their mean surface energy. The records give the forms so found, but a film with no such start may have missed as much. One-shot gaps are wider than self-consistent ones by 10% in TiO2, 32% in CeO2, and within 5% of them in our other compounds that had both."], "members": [{"member": "HfO2", "r²SCAN+rVV10": 4.76, "one-shot HSE06": 6.02, "HSE06": 5.92}, {"member": "ZrO2", "r²SCAN+rVV10": 4.35, "one-shot HSE06": 5.58}, {"member": "Hf0.5Zr0.5O2", "r²SCAN+rVV10": 4.44, "one-shot HSE06": 5.7, "HSE06": 5.59}], "agreement": {"margin": 0.05, "all methods": {"on_each_member's_sign": {"agree": 3, "disagree": 0}, "on_each_pair's_order": {"agree": 3, "disagree": 0}}, "one-shot HSE06 against r²SCAN+rVV10": {"on_each_member's_sign": {"agree": 3, "disagree": 0}, "on_each_pair's_order": {"agree": 3, "disagree": 0}, "mean_difference": 1.25, "mean_absolute_difference_as_percent_of_the_mean_size": 27.7, "mean_absolute_difference_in_changes_between_members_as_percent_of_their_mean_size": 7.3}, "HSE06 against r²SCAN+rVV10": {"on_each_member's_sign": {"agree": 2, "disagree": 0}, "on_each_pair's_order": {"agree": 1, "disagree": 0}, "mean_difference": 1.15, "mean_absolute_difference_as_percent_of_the_mean_size": 25.1, "mean_absolute_difference_in_changes_between_members_as_percent_of_their_mean_size": 3.1}}}, {"quantity": "the crystal's ionisation energy through the film's faces, as their mean, in eV", "methods_and_checks": ["Single points, in VASP unless another code is named, on r²SCAN+rVV10 structures that the learned potential PET-MAD searched, at 0 K with static nuclei. One-shot HSE06 is HSE06's energy and levels on r²SCAN+rVV10's orbitals, without self-consistency. The crystals' ionisation energies in HSE06, one-shot or self-consistent, against 9 from photoemission on oxides and GaN: 7% off on average (our mark is 10%), and 3 are too large in size; the changes between them are 71% off (mark 50%), and 24 of 27 go the right way. This missed our marks. A search with twice the effort, from another seed, found a lower form, by over 0.02 J/m², in 3 of 34 films with an ending or moved ions that keep their phase. The largest gain was 0.09 J/m², or 8% of their mean surface energy. The records give the forms so found, but a film with no such start may have missed as much. One-shot gaps are wider than self-consistent ones by 10% in TiO2, 32% in CeO2, and within 5% of them in our other compounds that had both."], "members": [{"member": "HfO2", "r²SCAN+rVV10": 8.39, "one-shot HSE06": 9.15, "HSE06": 9.2}, {"member": "ZrO2", "r²SCAN+rVV10": 8.22, "one-shot HSE06": 8.96}, {"member": "Hf0.5Zr0.5O2", "r²SCAN+rVV10": 8.32, "one-shot HSE06": 9.07, "HSE06": 9.12}], "agreement": {"margin": 0.05, "all methods": {"on_each_member's_sign": {"agree": 3, "disagree": 0}, "on_each_pair's_order": {"agree": 3, "disagree": 0}}, "one-shot HSE06 against r²SCAN+rVV10": {"on_each_member's_sign": {"agree": 3, "disagree": 0}, "on_each_pair's_order": {"agree": 3, "disagree": 0}, "mean_difference": 0.75, "mean_absolute_difference_as_percent_of_the_mean_size": 9.0, "mean_absolute_difference_in_changes_between_members_as_percent_of_their_mean_size": 11.8}, "HSE06 against r²SCAN+rVV10": {"on_each_member's_sign": {"agree": 2, "disagree": 0}, "on_each_pair's_order": {"agree": 1, "disagree": 0}, "mean_difference": 0.805, "mean_absolute_difference_as_percent_of_the_mean_size": 9.6, "mean_absolute_difference_in_changes_between_members_as_percent_of_their_mean_size": 14.3}}}, {"quantity": "the energy of the change from the bare film, against free HF and H2O at 0 K, in eV for each (O replaced by 2 F)", "methods_and_checks": ["Single points, in VASP unless another code is named, on r²SCAN+rVV10 structures that the learned potential PET-MAD searched, at 0 K with static nuclei. One-shot HSE06 is HSE06's energy and levels on r²SCAN+rVV10's orbitals, without self-consistency. It hasn't been checked against measurements. A search with twice the effort, from another seed, found a lower form, by over 0.02 J/m², in 3 of 34 films with an ending or moved ions that keep their phase. The largest gain was 0.09 J/m², or 8% of their mean surface energy. The records give the forms so found, but a film with no such start may have missed as much."], "members": [{"member": "HfO2", "r²SCAN+rVV10": -3.303, "r²SCAN": -3.269, "PBEsol": -2.959, "LDA": -3.116, "one-shot HSE06": -3.112, "HSE06": -3.107}, {"member": "ZrO2", "r²SCAN+rVV10": -3.186, "r²SCAN": -3.155, "PBEsol": -2.859, "LDA": -3.023, "one-shot HSE06": -3.032}, {"member": "Hf0.5Zr0.5O2", "r²SCAN+rVV10": -3.217, "r²SCAN": -3.186, "PBEsol": -2.886, "LDA": -3.047, "one-shot HSE06": -3.065, "HSE06": -3.068}], "agreement": {"margin": 0.03, "all methods": {"on_each_member's_sign": {"agree": 3, "disagree": 0}, "on_each_pair's_order": {"agree": 2, "disagree": 0, "too_close_to_tell": 1}}, "r²SCAN against r²SCAN+rVV10": {"on_each_member's_sign": {"agree": 3, "disagree": 0}, "on_each_pair's_order": {"agree": 3, "disagree": 0}, "mean_difference": 0.032, "mean_absolute_difference_as_percent_of_the_mean_size": 1.0, "mean_absolute_difference_in_changes_between_members_as_percent_of_their_mean_size": 2.6}, "PBEsol against r²SCAN+rVV10": {"on_each_member's_sign": {"agree": 3, "disagree": 0}, "on_each_pair's_order": {"agree": 2, "disagree": 0, "too_close_to_tell": 1}, "mean_difference": 0.334, "mean_absolute_difference_as_percent_of_the_mean_size": 10.3, "mean_absolute_difference_in_changes_between_members_as_percent_of_their_mean_size": 14.5}, "LDA against r²SCAN+rVV10": {"on_each_member's_sign": {"agree": 3, "disagree": 0}, "on_each_pair's_order": {"agree": 2, "disagree": 0, "too_close_to_tell": 1}, "mean_difference": 0.173, "mean_absolute_difference_as_percent_of_the_mean_size": 5.4, "mean_absolute_difference_in_changes_between_members_as_percent_of_their_mean_size": 20.5}, "one-shot HSE06 against r²SCAN+rVV10": {"on_each_member's_sign": {"agree": 3, "disagree": 0}, "on_each_pair's_order": {"agree": 3, "disagree": 0}, "mean_difference": 0.166, "mean_absolute_difference_as_percent_of_the_mean_size": 5.1, "mean_absolute_difference_in_changes_between_members_as_percent_of_their_mean_size": 33.3}, "HSE06 against r²SCAN+rVV10": {"on_each_member's_sign": {"agree": 2, "disagree": 0}, "on_each_pair's_order": {"agree": 1, "disagree": 0}, "mean_difference": 0.172, "mean_absolute_difference_as_percent_of_the_mean_size": 5.3, "mean_absolute_difference_in_changes_between_members_as_percent_of_their_mean_size": 54.7}}}, {"quantity": "the mean surface stress, in N/m", "methods_and_checks": ["Single points, in VASP unless another code is named, on r²SCAN+rVV10 structures that the learned potential PET-MAD searched, at 0 K with static nuclei. One-shot HSE06 is HSE06's energy and levels on r²SCAN+rVV10's orbitals, without self-consistency. It hasn't been checked against measurements. A search with twice the effort, from another seed, found a lower form, by over 0.02 J/m², in 3 of 34 films with an ending or moved ions that keep their phase. The largest gain was 0.09 J/m², or 8% of their mean surface energy. The records give the forms so found, but a film with no such start may have missed as much."], "members": [{"member": "HfO2", "r²SCAN+rVV10": -0.19}, {"member": "ZrO2", "r²SCAN+rVV10": 0.02}, {"member": "Hf0.5Zr0.5O2", "r²SCAN+rVV10": -0.12}]}, {"quantity": "the polar shift in the film's middle, as a percentage of the crystal's", "methods_and_checks": ["Single points, in VASP unless another code is named, on r²SCAN+rVV10 structures that the learned potential PET-MAD searched, at 0 K with static nuclei. One-shot HSE06 is HSE06's energy and levels on r²SCAN+rVV10's orbitals, without self-consistency. It hasn't been checked against measurements. A search with twice the effort, from another seed, found a lower form, by over 0.02 J/m², in 3 of 34 films with an ending or moved ions that keep their phase. The largest gain was 0.09 J/m², or 8% of their mean surface energy. The records give the forms so found, but a film with no such start may have missed as much."], "members": [{"member": "HfO2", "r²SCAN+rVV10": 95.0}, {"member": "ZrO2", "r²SCAN+rVV10": 92.0}, {"member": "Hf0.5Zr0.5O2", "r²SCAN+rVV10": 93.0}]}]}